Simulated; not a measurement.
{"title": "Mg(C₅H₅)₂(g) + H* → MgC₅H₅* + C₅H₆(g), at a surface N atom on H-covered AlN(000-1)", "sort": "exchange with a surface group", "process": "epitaxy on AlN from the vapour, or its doping, pretreatment or contamination", "equation": "Mg(C₅H₅)₂(g) + H* → MgC₅H₅* + C₅H₆(g)", "surface": "H-covered AlN(000-1): the face that ends in N. Three top atoms in four bear H. The site is a surface N atom. In the equation, * marks a group on the surface.", "molecules": ["magnesocene"], "series": [{"series": "exchange with a surface group, as the reaction changes (crystal: AlN; face: (000-1); cover of the other sites: H; at a surface N atom, with one top atom in four uncovered)", "what_changes": "the reaction", "here": "Mg(C₅H₅)₂(g) + H* → MgC₅H₅* + C₅H₆(g)"}, {"series": "exchange with a surface group, as the crystal changes (reaction: Mg(C₅H₅)₂(g) + H* → MgC₅H₅* + C₅H₆(g); face: (000-1); cover of the other sites: H; at a surface N atom, with one top atom in four uncovered)", "what_changes": "the crystal", "here": "AlN"}, {"series": "exchange with a surface group, as the face changes (reaction: Mg(C₅H₅)₂(g) + H* → MgC₅H₅* + C₅H₆(g); crystal: AlN; cover of the other sites: H)", "what_changes": "the face", "here": "(000-1), at a surface N atom, with one top atom in four uncovered"}], "method": {"slab": "The slab has 8 atomic layers, and was built at the bulk's r²SCAN+rVV10 lattice constants. Its lowest two layers are held, as is the underside's ending of H on three dangling bonds in four and NH₃ on the fourth. The top's reconstruction and cover were chosen, and weren't tested against others. For this record DFT relaxed all but the 45 held atoms of the slab's 126 (Al₄₈N₅₁H₂₇), in a periodic cell of 10.75 by 10.75 Å at 120° (1.00 nm²) that is 30 Å high.", "dft": "Plane-wave PAW DFT in our DFT code, with a cutoff of 510 eV (around which the plane waves fade out), a 2×2 mesh of k-points shifted from Γ by 0.5 and 0.5 of a step, Gaussian smearing of 0.02 eV and a dipole correction. Each gas is one molecule in a box, at the same cutoff. Structures were converged on r²SCAN+rVV10's own forces, to 0.03 eV/Å unless a doubt says otherwise, by our optimiser, in which a learned potential only chooses the next point. Each energy is then a single point with a search for lower electronic states, magnetic ones included. The values in HSE06-D3(BJ), rev-vdW-DF2, RPBE and ωB97M-V are such single points on r²SCAN+rVV10's structures, and not those methods' own minima or saddles. RPBE has no dispersion term, so can put a state that dispersion binds, as it does a large adsorbed molecule, far too high.", "search": "Paths were searched with the potential PET-MAD (PET-MAD-S 1.6, learned from r²SCAN without spin), with D3(BJ) added. From 3 choices of reacting atoms it relaxed 128 poses with the bonds half made, tried to climb from 18 of them to saddles, and drove the bonds from 10 other starts, and found 11 paths, repeats included. A first search, which drew the gas to the group's own site, gave a higher path. This one drew it to the bare atoms beside that site. 5 of the lowest paths were then tried in DFT. The record gives one that runs downhill from the gas if there is one, and otherwise the lowest, preferring those without side reactions. Each saddle has a negative curvature in DFT, and was followed down on both sides. A lower path, or another reaction altogether, may exist. Any barrier between the gas and the path's start wasn't searched for in DFT.", "zero_point_terms": "They are harmonic, from the vibrations of 19 atoms at and around the reacting bonds, with all the others held. Each is for r²SCAN+rVV10's own states, and needn't suit a method whose value is between others. None is given for a value whose free molecule isn't wholly among those atoms.", "warnings": "The optimiser's points go through the program's interface for dynamics, which can warn of a trajectory's energy whenever the search jumps to an unrelated structure. A real change of electronic state at a given structure shows against its single point, and is then listed as a doubt."}, "known_errors": ["This sort of step hasn't been checked against measurements. Where 17 of our saddles' energies from the gas were set against experiments, mostly for small molecules on silicon and metals, r²SCAN+rVV10 was off by 0.38 eV on average (70% of their mean size), and too low in 16. On the same structures the error was 0.30 eV (55%) in rev-vdW-DF2, 0.28 eV (51%) in RPBE.", "In 94 random steps of this kind, a second search with two to four times the tries found a path more than 0.1 eV lower, or one with no barrier, in 6, where barriers averaged 1.0 eV. Six slower ones hadn't ended, and neither search can find a mechanism that wasn't among its routes.", "On our structures, mostly of non-metals, VASP's single points repeated 133 of r²SCAN+rVV10's barriers to 0.008 eV on average (1% of their mean size), and 159 reaction energies to 0.012 eV (1%). A finer k-mesh moved such values by under 0.01 eV on average (under 1%), and by 0.17 eV at most.", "Energies are electronic ones, extrapolated to no smearing, with no zero-point, thermal or entropy terms and no spin–orbit coupling. They hold for this slab and coverage, and the slab's size wasn't varied for this case."], "doubts": ["Some of these results are doubtful; see the notes after them."], "reacting_bonds": {"site_and_mechanism": "the molecule's C atom bonds to the surface group's H atom, and the rest of the molecule stays on the surface", "bonds_to_form": ["C128–H125"], "bonds_to_break": ["Mg127–C128", "N5–H125"], "pairs_that_the_search_drew_together": ["Mg127–N1"], "bonds_free_to_break_or_stay": ["Mg127–C129", "Mg127–C130", "Mg127–C131", "Mg127–C132"]}, "outcome": "Three saddles were found on the path.", "values": [{"quantity": "barrier", "definition": "The energy of saddle 3 less that of intermediate 2. It's the path's largest rise from a minimum to a later saddle. In RPBE, another of the path's saddles or minima gives a larger value, which is the one given.", "eV": {"r²SCAN+rVV10": 1.42, "HSE06-D3(BJ)": 1.43, "rev-vdW-DF2": 1.26, "RPBE": 1.44, "ωB97M-V": 1.59}, "agreement": "The slab's 4 methods with dispersion span 0.33 eV, or 23% of r²SCAN+rVV10's value.", "zero_point_term_to_add_eV": {"r²SCAN+rVV10": -0.13}}, {"quantity": "saddle's energy from the gas", "definition": "The energy of saddle 3 less that of the reactants apart. It's negative where the saddle lies below the gas's level.", "eV": {"r²SCAN+rVV10": 0.45, "HSE06-D3(BJ)": 0.11, "rev-vdW-DF2": 0.36, "RPBE": 1.63, "ωB97M-V": 0.5}, "agreement": "The slab's 4 methods with dispersion agree on the sign, and span 0.39 eV, or 87% of r²SCAN+rVV10's value. RPBE, without dispersion, has the same sign as r²SCAN+rVV10."}, {"quantity": "reverse barrier", "definition": "The energy of saddle 3 less that of the path's end. It's the largest such rise on the way back from the path's end.", "eV": {"r²SCAN+rVV10": 1.04, "HSE06-D3(BJ)": 1.14, "rev-vdW-DF2": 1.01, "RPBE": 1.11, "ωB97M-V": 1.26}, "agreement": "The slab's 4 methods with dispersion span 0.25 eV, or 24% of r²SCAN+rVV10's value.", "zero_point_term_to_add_eV": {"r²SCAN+rVV10": -0.12}}, {"quantity": "largest rise", "definition": "Each method's own largest rise from one state to a later one, between the reactants and the products, among the states that it calculated. In r²SCAN+rVV10 it's from intermediate 2 to saddle 3.", "eV": {"r²SCAN+rVV10": 1.42, "HSE06-D3(BJ)": 1.43, "rev-vdW-DF2": 1.26, "RPBE": 1.63, "ωB97M-V": 1.59}, "agreement": "The slab's 4 methods with dispersion span 0.33 eV, or 23% of r²SCAN+rVV10's value.", "zero_point_term_to_add_eV": {"r²SCAN+rVV10": -0.13}}, {"quantity": "adsorption energy", "definition": "The energy of intermediate 2 less that of the reactants apart. It's negative where the gas binds, before it reacts. In that state a ligand has slipped on its centre (Mg127–C130, Mg127–C131 and Mg127–C132 parted). Only places near the reacting sites were searched.", "eV": {"r²SCAN+rVV10": -0.97, "HSE06-D3(BJ)": -1.32, "rev-vdW-DF2": -0.9, "RPBE": 0.52, "ωB97M-V": -1.09}, "agreement": "The slab's 4 methods with dispersion agree on the sign, and span 0.42 eV, or 43% of r²SCAN+rVV10's value. RPBE, without dispersion, has the opposite sign to r²SCAN+rVV10."}, {"quantity": "reaction energy", "definition": "The energy of the products apart less that of the reactants apart. It's negative where the step releases energy. The surface after was relaxed from this path's end, and may not be in its lowest form.", "eV": {"r²SCAN+rVV10": 0.02, "HSE06-D3(BJ)": -0.28, "rev-vdW-DF2": -0.07, "RPBE": 0.28, "ωB97M-V": -0.11}, "agreement": "The slab's 4 methods with dispersion lie on both sides of zero, and span 0.30 eV."}, {"quantity": "reaction energy before anything leaves", "definition": "The energy of the path's end less that of the reactants apart.", "eV": {"r²SCAN+rVV10": -0.59, "HSE06-D3(BJ)": -1.03, "rev-vdW-DF2": -0.65, "RPBE": 0.52, "ωB97M-V": -0.76}, "agreement": "The slab's 4 methods with dispersion agree on the sign, and span 0.44 eV, or 75% of r²SCAN+rVV10's value. RPBE, without dispersion, has the opposite sign to r²SCAN+rVV10."}, {"quantity": "desorption energy of what leaves", "definition": "The energy of the products apart less that of the path's end. It includes the surface's relaxation afterwards, and no barrier to it was searched for.", "eV": {"r²SCAN+rVV10": 0.61, "HSE06-D3(BJ)": 0.75, "rev-vdW-DF2": 0.58, "RPBE": -0.25, "ωB97M-V": 0.66}, "agreement": "The slab's 4 methods with dispersion agree on the sign, and span 0.17 eV, or 28% of r²SCAN+rVV10's value. RPBE, without dispersion, has the opposite sign to r²SCAN+rVV10.", "zero_point_term_to_add_eV": {"r²SCAN+rVV10": -0.02}}], "rate_constants": {"about": "log₁₀ of rates in s⁻¹ over one saddle at one site, by harmonic transition-state theory. Each takes its method's energies, and r²SCAN+rVV10's quantum vibrations of the atoms that the zero-point terms cover, with those under 50 cm⁻¹ raised to that. The spread is that of the methods with dispersion. It isn't the whole error, since tunnelling, other paths, anharmonic motion and the other atoms' entropy are left out. None is given where a barrier is too low for the theory, or from a molecule that the method binds by under 3kT. They haven't been checked against measurements, and aren't rates of growth or etching.", "tables": [{"of": "From intermediate 2 over saddle 3. The molecule can desorb instead, so this doesn't rank gases by how readily they react. In RPBE another saddle or minimum gives a larger rise, so there the step is probably slower.", "rates": [{"celsius": 1100, "log10_per_second": {"r²SCAN+rVV10": 8.7, "HSE06-D3(BJ)": 8.7, "rev-vdW-DF2": 9.3, "RPBE": null, "ωB97M-V": 8.1}, "spread_in_decades": 1.2}, {"celsius": 1350, "log10_per_second": {"r²SCAN+rVV10": 9.5, "HSE06-D3(BJ)": 9.4, "rev-vdW-DF2": 10.0, "RPBE": null, "ωB97M-V": 8.9}, "spread_in_decades": 1.1}, {"celsius": 1600, "log10_per_second": {"r²SCAN+rVV10": 10.0, "HSE06-D3(BJ)": 10.0, "rev-vdW-DF2": 10.4, "RPBE": null, "ωB97M-V": 9.6}, "spread_in_decades": 0.8}]}, {"of": "Backwards from the path's end over saddle 3. The molecule can desorb instead, so this doesn't rank gases by how readily they react.", "rates": [{"celsius": 1100, "log10_per_second": {"r²SCAN+rVV10": 9.4, "HSE06-D3(BJ)": 9.1, "rev-vdW-DF2": 9.5, "RPBE": null, "ωB97M-V": 8.6}, "spread_in_decades": 0.9}, {"celsius": 1350, "log10_per_second": {"r²SCAN+rVV10": 10.0, "HSE06-D3(BJ)": 9.7, "rev-vdW-DF2": 10.1, "RPBE": null, "ωB97M-V": 9.3}, "spread_in_decades": 0.8}, {"celsius": 1600, "log10_per_second": {"r²SCAN+rVV10": 10.4, "HSE06-D3(BJ)": 10.1, "rev-vdW-DF2": 10.5, "RPBE": null, "ωB97M-V": 9.8}, "spread_in_decades": 0.7}]}]}, "notes": ["A separate search over sites and conformers found no product of this equation alone that lies more than 0.05 eV below this path's."], "states": {"about": "All of these are r²SCAN+rVV10's, unless a key names another method. An atom's number is its place in the cell, and a bonded neighbour is any atom within about 1.3 times the sum of the covalent radii, which at a saddle can be a mere contact. Energies count from the surface before the step, with any arriving gas far away. An imaginary wavenumber is from DFT's curvature along a direction that the optimiser's model gave, so its size is a lower limit. Stiff vibrations are the harmonic ones above 1300 cm⁻¹, of the atoms around the reacting bonds alone. A slab's gap and edges are those of the whole thin slab at its k-points, surface states and underside included, so they aren't the material's own. Those points omit Γ, so they can overstate even the slab's gap, and serve only to compare states. Where a molecule has no bound empty level, its LUMO is a state of its box. The dipole is the whole cell's, and is positive where its positive end is on top.", "in_order": [{"state": "the surface before the step", "is": "a minimum", "lengths_Å": {"N5–H125": 1.02}, "stiff_vibrations_per_cm": [3429], "bonded_neighbours_Å": {"N1": "Al15 1.81, Al13 1.81, Al23 1.81", "N5": "H125 1.02, Al18 1.89, Al19 1.91, Al15 1.91", "H125": "N5 1.02"}, "bader_charges_e": {"N1": -2.45, "N5": -2.03, "H125": 0.34}, "gap_eV": {"r²SCAN+rVV10": 3.64, "HSE06-D3(BJ)": 4.09}, "band_edges_from_the_vacuum_eV": {"r²SCAN+rVV10": {"highest_filled": -4.29, "lowest_empty": -0.66}, "HSE06-D3(BJ)": {"highest_filled": -4.78, "lowest_empty": -0.68}}, "dipole_e_Å": 1.0}, {"state": "the arriving gas", "is": "a molecule of MgC₁₀H₁₀", "lengths_Å": {"Mg127–C128": 2.32, "Mg127–C129": 2.32, "Mg127–C130": 2.32, "Mg127–C131": 2.32, "Mg127–C132": 2.32}, "bonded_neighbours_Å": {"Mg127": "10 C at 2.32 to 2.32", "C128": "H133 1.08, C132 1.42, C129 1.42, Mg127 2.32", "C129": "H134 1.08, C130 1.42, C128 1.42, Mg127 2.32", "C130": "H135 1.08, C129 1.42, C131 1.42, Mg127 2.32", "C131": "H136 1.08, C132 1.42, C130 1.42, Mg127 2.32", "C132": "H137 1.08, C128 1.42, C131 1.42, Mg127 2.32"}, "bader_charges_e": {"Mg127": 1.71, "C128": -0.2, "C129": -0.2, "C130": -0.2, "C131": -0.2, "C132": -0.2}, "homo_lumo_gap_eV": {"r²SCAN+rVV10": 5.24, "HSE06-D3(BJ)": 5.37}}, {"state": "the path's start", "is": "a minimum", "energy_eV": -0.51, "lengths_Å": {"C128–H125": 4.24, "Mg127–C128": 2.32, "N5–H125": 1.02, "Mg127–N1": 4.64, "Mg127–C129": 2.32, "Mg127–C130": 2.33, "Mg127–C131": 2.33, "Mg127–C132": 2.33}, "bonded_neighbours_Å": {"N1": "Al15 1.81, Al23 1.81, Al13 1.81", "N5": "H125 1.02, Al18 1.89, Al15 1.91, Al19 1.91", "H125": "N5 1.02", "Mg127": "10 C at 2.30 to 2.34", "C128": "H133 1.08, C132 1.42, C129 1.42, Mg127 2.32", "C129": "H134 1.08, C130 1.42, C128 1.42, Mg127 2.32", "C130": "H135 1.08, C131 1.42, C129 1.42, Mg127 2.33", "C131": "H136 1.08, C130 1.42, C132 1.42, Mg127 2.33", "C132": "H137 1.08, C128 1.42, C131 1.42, Mg127 2.33"}, "bader_charges_e": {"N1": -2.43, "N5": -2.03, "H125": 0.34, "Mg127": 1.71, "C128": -0.2, "C129": -0.2, "C130": -0.2, "C131": -0.2, "C132": -0.19, "sum over the atoms from the gas": -0.02}, "gap_eV": {"r²SCAN+rVV10": 3.58, "HSE06-D3(BJ)": 4.06}, "dipole_e_Å": 1.03}, {"state": "saddle 1", "is": "a saddle", "energy_eV": -0.35, "lengths_Å": {"C128–H125": 3.8, "Mg127–C128": 2.43, "N5–H125": 1.02, "Mg127–N1": 3.04, "Mg127–C129": 2.46, "Mg127–C130": 2.41, "Mg127–C131": 2.35, "Mg127–C132": 2.36}, "angles_deg": {"Mg127–C128–H125": 72, "N5–H125–C128": 144}, "imaginary_wavenumber_per_cm": 63, "bonded_neighbours_Å": {"N1": "Al15 1.84, Al13 1.84, Al23 1.84", "N5": "H125 1.02, Al18 1.88, Al19 1.90, Al15 1.90", "H125": "N5 1.02", "Mg127": "10 C at 2.31 to 2.63", "C128": "H133 1.08, C129 1.41, C132 1.42, Mg127 2.43", "C129": "H134 1.08, C130 1.41, C128 1.41, Mg127 2.46", "C130": "H135 1.08, C129 1.41, C131 1.42, Mg127 2.41", "C131": "H136 1.08, C130 1.42, C132 1.42, Mg127 2.35", "C132": "H137 1.08, C128 1.42, C131 1.42, Mg127 2.36"}, "bader_charges_e": {"N1": -2.45, "N5": -2.05, "H125": 0.36, "Mg127": 1.72, "C128": -0.18, "C129": -0.13, "C130": -0.17, "C131": -0.23, "C132": -0.23}, "gap_eV": {"r²SCAN+rVV10": 3.78, "HSE06-D3(BJ)": 4.41}, "dipole_e_Å": 0.56}, {"state": "intermediate 1", "is": "a minimum", "energy_eV": -0.75, "lengths_Å": {"C128–H125": 3.67, "Mg127–C128": 2.41, "N5–H125": 1.02, "Mg127–N1": 2.19, "Mg127–C129": 2.37, "Mg127–C130": 2.39, "Mg127–C131": 2.46, "Mg127–C132": 2.47}, "bonded_neighbours_Å": {"N1": "Al13 1.87, Al23 1.88, Al15 1.88, Mg127 2.19", "N5": "H125 1.02, Al18 1.88, Al15 1.89, Al19 1.90", "H125": "N5 1.02", "Mg127": "N1 2.19, C139 2.35, C129 2.37, C130 2.39, C128 2.41, C138 2.44, C131 2.46, C132 2.47", "C128": "H133 1.08, C129 1.41, C132 1.42, Mg127 2.41", "C129": "H134 1.08, C130 1.41, C128 1.41, Mg127 2.37", "C130": "H135 1.08, C129 1.41, C131 1.42, Mg127 2.39", "C131": "H136 1.08, C130 1.42, C132 1.42, Mg127 2.46", "C132": "H137 1.08, C128 1.42, C131 1.42, Mg127 2.47"}, "bader_charges_e": {"N1": -2.48, "N5": -2.07, "H125": 0.38, "Mg127": 1.69, "C128": -0.2, "C129": -0.14, "C130": -0.19, "C131": -0.21, "C132": -0.21}, "gap_eV": {"r²SCAN+rVV10": 3.48, "HSE06-D3(BJ)": 4.01}, "dipole_e_Å": 0.03, "other_bonds_since_the_reactants": "Mg127–C140, Mg127–C141 and Mg127–C142 parted"}, {"state": "saddle 2", "is": "a saddle", "energy_eV": -0.66, "lengths_Å": {"C128–H125": 3.42, "Mg127–C128": 2.39, "N5–H125": 1.02, "Mg127–N1": 2.13, "Mg127–C129": 2.25, "Mg127–C130": 2.67, "Mg127–C131": 3.06, "Mg127–C132": 2.9}, "angles_deg": {"Mg127–C128–H125": 70, "N5–H125–C128": 149}, "imaginary_wavenumber_per_cm": 53, "bonded_neighbours_Å": {"N1": "Al13 1.88, Al15 1.88, Al23 1.88, Mg127 2.13", "N5": "H125 1.02, Al18 1.88, Al15 1.88, Al19 1.89", "H125": "N5 1.02", "Mg127": "N1 2.13, C129 2.25, C138 2.33, C128 2.39, C139 2.46, C130 2.67", "C128": "H133 1.08, C132 1.41, C129 1.42, Mg127 2.39", "C129": "H134 1.08, C130 1.41, C128 1.42, Mg127 2.25", "C130": "H135 1.08, C131 1.41, C129 1.41, Mg127 2.67", "C131": "H136 1.08, C132 1.41, C130 1.41", "C132": "H137 1.08, C131 1.41, C128 1.41"}, "bader_charges_e": {"N1": -2.48, "N5": -2.1, "H125": 0.39, "Mg127": 1.68, "C128": -0.24, "C129": -0.26, "C130": -0.17, "C131": -0.12, "C132": -0.13}, "gap_eV": {"r²SCAN+rVV10": 3.61, "HSE06-D3(BJ)": 4.15}, "dipole_e_Å": 0.01, "other_bonds_since_the_reactants": "Mg127–C140, Mg127–C141 and Mg127–C142 parted"}, {"state": "intermediate 2", "is": "a minimum", "energy_eV": -0.97, "lengths_Å": {"C128–H125": 2.7, "Mg127–C128": 2.46, "N5–H125": 1.03, "Mg127–N1": 2.12, "Mg127–C129": 2.43, "Mg127–C130": 3.58, "Mg127–C131": 4.16, "Mg127–C132": 3.62}, "bonded_neighbours_Å": {"N1": "Al13 1.88, Al23 1.88, Al15 1.88, Mg127 2.12", "N5": "H125 1.03, Al18 1.87, Al15 1.87, Al19 1.90", "H125": "N5 1.03", "Mg127": "N1 2.12, C129 2.43, C138 2.44, C139 2.45, C142 2.45, C128 2.46, C140 2.49, C141 2.50", "C128": "H133 1.08, C132 1.41, C129 1.44, Mg127 2.46", "C129": "H134 1.08, C130 1.41, C128 1.44, Mg127 2.43", "C130": "H135 1.08, C131 1.40, C129 1.41", "C131": "H136 1.08, C130 1.40, C132 1.41", "C132": "H137 1.08, C131 1.41, C128 1.41"}, "bader_charges_e": {"N1": -2.49, "N5": -2.12, "H125": 0.41, "Mg127": 1.7, "C128": -0.27, "C129": -0.28, "C130": -0.1, "C131": -0.09, "C132": -0.09}, "gap_eV": {"r²SCAN+rVV10": 3.75, "HSE06-D3(BJ)": 4.27}, "dipole_e_Å": 0.24}, {"state": "saddle 3", "is": "a saddle", "energy_eV": 0.45, "lengths_Å": {"C128–H125": 1.26, "Mg127–C128": 3.34, "N5–H125": 1.55, "Mg127–N1": 1.97, "Mg127–C129": 3.37, "Mg127–C130": 4.73, "Mg127–C131": 5.44, "Mg127–C132": 4.8}, "angles_deg": {"Mg127–C128–H125": 75, "N5–H125–C128": 179}, "imaginary_wavenumber_per_cm": 411, "bonded_neighbours_Å": {"N1": "Al13 1.88, Al23 1.89, Al15 1.91, Mg127 1.97", "N5": "Al15 1.83, Al18 1.83, Al19 1.86", "H125": "C128 1.26", "Mg127": "N1 1.97, C141 2.29, C140 2.31, C142 2.32, C139 2.36, C138 2.37", "C128": "H133 1.09, H125 1.26, C132 1.46, C129 1.47", "C129": "H134 1.08, C130 1.37, C128 1.47", "C130": "H135 1.08, C129 1.37, C131 1.44", "C131": "H136 1.08, C132 1.37, C130 1.44", "C132": "H137 1.08, C131 1.37, C128 1.46"}, "bader_charges_e": {"N1": -2.48, "N5": -2.31, "H125": 0.3, "Mg127": 1.69, "C128": -0.18, "C129": -0.11, "C130": -0.07, "C131": -0.07, "C132": -0.04}, "gap_eV": {"r²SCAN+rVV10": 3.08, "HSE06-D3(BJ)": 3.77}, "dipole_e_Å": 0.64}, {"state": "the path's end", "is": "a minimum", "energy_eV": -0.59, "lengths_Å": {"C128–H125": 1.12, "Mg127–C128": 5.51, "N5–H125": 4.18, "Mg127–N1": 2.15, "Mg127–C129": 5.28, "Mg127–C130": 4.95, "Mg127–C131": 4.56, "Mg127–C132": 5.65}, "bonded_neighbours_Å": {"N1": "Al13 1.86, Al23 1.87, Al15 1.88, Mg127 2.15", "N5": "Al18 1.85, Al15 1.86, Al19 1.89, Mg127 2.12", "H125": "C128 1.12", "Mg127": "N5 2.12, N1 2.15, C142 2.35, C138 2.36, C141 2.39, C139 2.39, C140 2.40", "C128": "H133 1.10, H125 1.12, C129 1.49, C132 1.49", "C129": "H134 1.08, C130 1.35, C128 1.49", "C130": "H135 1.08, C129 1.35, C131 1.46", "C131": "H136 1.08, C132 1.35, C130 1.46", "C132": "H137 1.08, C131 1.35, C128 1.49"}, "bader_charges_e": {"N1": -2.48, "N5": -2.48, "H125": 0.13, "Mg127": 1.71, "C128": -0.04, "C129": -0.06, "C130": -0.05, "C131": -0.06, "C132": -0.06}, "gap_eV": {"r²SCAN+rVV10": 3.1, "HSE06-D3(BJ)": 4.0}, "dipole_e_Å": 0.56, "other_bonds_since_the_reactants": "N5–Mg127 formed"}, {"state": "the surface after the step", "is": "a minimum", "lengths_Å": {"Mg127–N1": 2.15}, "bonded_neighbours_Å": {"N1": "Al13 1.86, Al23 1.87, Al15 1.88, Mg127 2.15", "N5": "Al18 1.85, Al15 1.86, Al19 1.89, Mg127 2.12", "Mg127": "N5 2.12, N1 2.15, C142 2.35, C138 2.36, C141 2.37, C139 2.38, C140 2.38"}, "bader_charges_e": {"N1": -2.48, "N5": -2.48, "Mg127": 1.71}, "gap_eV": {"r²SCAN+rVV10": 3.73, "HSE06-D3(BJ)": 4.25}, "band_edges_from_the_vacuum_eV": {"r²SCAN+rVV10": {"highest_filled": -4.99, "lowest_empty": -1.26}, "HSE06-D3(BJ)": {"highest_filled": -5.51, "lowest_empty": -1.26}}, "dipole_e_Å": 0.58, "other_bonds_since_the_reactants": "N5–Mg127 formed"}, {"state": "the leaving gas", "is": "a molecule of C₅H₆", "lengths_Å": {"C128–H125": 1.1}, "bonded_neighbours_Å": {"H125": "C128 1.10", "C128": "H125 1.10, H133 1.10, C129 1.50, C132 1.50", "C129": "H134 1.08, C130 1.35, C128 1.50", "C130": "H135 1.08, C129 1.35, C131 1.46", "C131": "H136 1.08, C132 1.35, C130 1.46", "C132": "H137 1.08, C131 1.35, C128 1.50"}, "bader_charges_e": {"H125": 0.03, "C128": 0.02, "C129": -0.05, "C130": -0.04, "C131": -0.04, "C132": -0.05}, "homo_lumo_gap_eV": {"r²SCAN+rVV10": 4.15, "HSE06-D3(BJ)": 5.0}}]}, "structures": {"about": "Positions in Å of the reacting groups and the atoms that hold them, with the vacuum along +z. The slab is periodic in its plane, so two bonded atoms may be printed a cell apart. The minima and saddles are r²SCAN+rVV10's.", "the path's start": "N1 1.79 0.00 16.31; N5 1.79 3.10 16.33; Al13 3.52 0.00 15.76; Al15 0.93 1.50 15.77; Al18 3.58 3.11 15.74; Al19 0.93 4.72 15.77; Al23 0.93 -1.50 15.76; H125 1.80 3.12 17.35; Mg127 2.73 0.73 20.79; C128 1.35 2.45 21.51; C129 2.60 2.58 22.17; C130 3.59 2.85 21.19; C131 2.95 2.89 19.93; C132 1.57 2.64 20.13; H133 0.40 2.26 21.99; H134 2.77 2.51 23.24; H135 4.64 3.01 21.37; H136 3.44 3.08 18.98; H137 0.81 2.60 19.36; C138 1.89 -1.40 20.48; C139 2.74 -1.09 19.38; C140 4.06 -0.94 19.89; C141 4.02 -1.16 21.29; C142 2.68 -1.45 21.65; H143 0.82 -1.57 20.42; H144 2.42 -0.90 18.36; H145 4.94 -0.70 19.32; H146 4.87 -1.14 21.96; H147 2.33 -1.68 22.65", "saddle 1": "N1 1.79 0.00 16.43; N5 1.80 3.12 16.30; Al13 3.51 0.00 15.80; Al15 0.93 1.50 15.80; Al18 3.59 3.11 15.72; Al19 0.93 4.72 15.75; Al23 0.93 -1.50 15.80; H125 1.84 3.17 17.32; Mg127 1.64 0.02 19.47; C128 0.31 1.77 20.51; C129 1.35 1.49 21.43; C130 2.58 1.79 20.81; C131 2.32 2.27 19.51; C132 0.90 2.26 19.32; H133 -0.75 1.66 20.69; H134 1.22 1.08 22.42; H135 3.56 1.68 21.26; H136 3.06 2.64 18.82; H137 0.36 2.64 18.47; C138 1.03 -2.21 19.39; C139 2.46 -2.14 19.39; C140 2.87 -1.79 20.70; C141 1.72 -1.66 21.50; C142 0.59 -1.91 20.71; H143 0.39 -2.55 18.59; H144 3.11 -2.38 18.57; H145 3.89 -1.66 21.02; H146 1.72 -1.37 22.54; H147 -0.44 -1.89 21.04", "saddle 2": "N1 1.80 0.00 16.49; N5 1.79 3.10 16.27; Al13 3.54 0.01 15.79; Al15 0.92 1.51 15.78; Al18 3.59 3.11 15.73; Al19 0.93 4.71 15.76; Al23 0.92 -1.51 15.79; H125 1.82 3.07 17.30; Mg127 1.82 -0.09 18.62; C128 0.97 1.48 20.20; C129 2.23 0.94 20.57; C130 3.24 1.73 19.96; C131 2.60 2.79 19.28; C132 1.21 2.63 19.42; H133 0.01 1.15 20.59; H134 2.39 0.11 21.24; H135 4.30 1.61 20.10; H136 3.10 3.62 18.80; H137 0.45 3.31 19.05; C138 1.06 -2.20 19.28; C139 2.50 -2.34 19.34; C140 2.85 -2.34 20.70; C141 1.69 -2.20 21.47; C142 0.59 -2.11 20.61; H143 0.42 -2.46 18.44; H144 3.17 -2.61 18.54; H145 3.86 -2.42 21.08; H146 1.65 -2.14 22.55; H147 -0.45 -2.01 20.90", "saddle 3": "N1 1.79 0.00 16.41; N5 1.80 3.09 16.32; Al13 3.56 0.01 15.76; Al15 0.94 1.58 15.76; Al18 3.54 3.12 15.75; Al19 0.96 4.66 15.79; Al23 0.91 -1.53 15.75; H125 1.94 3.12 17.86; Mg127 1.75 -0.09 18.38; C128 2.04 3.16 19.12; C129 3.36 2.65 19.49; C130 4.17 3.71 19.81; C131 3.38 4.91 19.76; C132 2.10 4.59 19.41; H133 1.14 2.61 19.44; H134 3.68 1.61 19.50; H135 5.22 3.66 20.05; H136 3.74 5.91 19.98; H137 1.29 5.28 19.24; C138 0.89 -1.98 19.51; C139 2.28 -1.94 19.74; C140 2.58 -0.73 20.43; C141 1.36 -0.03 20.63; C142 0.31 -0.80 20.05; H143 0.35 -2.78 19.03; H144 2.99 -2.71 19.48; H145 3.55 -0.43 20.80; H146 1.25 0.90 21.16; H147 -0.74 -0.56 20.07", "the path's end": "N1 1.80 0.09 16.40; N5 1.80 3.01 16.37; Al13 3.54 0.00 15.75; Al15 0.89 1.56 15.65; Al18 3.54 3.12 15.74; Al19 0.97 4.62 15.85; Al23 0.93 -1.46 15.82; H125 2.22 6.60 18.47; Mg127 2.22 1.59 17.89; C128 2.63 6.85 19.48; C129 3.98 6.25 19.65; C130 4.89 7.23 19.81; C131 4.21 8.52 19.80; C132 2.89 8.31 19.63; H133 1.89 6.47 20.20; H134 4.17 5.18 19.66; H135 5.96 7.09 19.95; H136 4.70 9.47 19.92; H137 2.12 9.07 19.62; C138 2.21 0.66 20.06; C139 3.57 0.93 19.75; C140 3.71 2.34 19.62; C141 2.45 2.93 19.85; C142 1.52 1.90 20.11; H143 1.79 -0.32 20.25; H144 4.36 0.20 19.68; H145 4.64 2.86 19.42; H146 2.22 3.98 19.79; H147 0.48 2.04 20.37"}, "notes_on_the_results": {"doubts": ["In saddle 3 the molecule comes within 2.3 Å of its periodic image, so the values are those of a crowded layer."]}, "run_times": ["relaxations with the learned potential PET-MAD and D3(BJ) (126 atoms): 39 s on 8 vCPUs (AMD EPYC).", "search for the step's paths with the learned potential PET-MAD and D3(BJ), 2 runs (147 atoms): 4,218 to 6,282 s each on 16 vCPUs (AMD EPYC).", "r²SCAN+rVV10 relaxation in our DFT code, with the learned potential PET-MAD choosing the steps, 12 runs (126 to 147 atoms): 49 to 1,369 s each on 16 vCPUs (AMD EPYC, Intel Xeon).", "r²SCAN+rVV10 single point in our DFT code, with a search for lower electronic states, 26 runs (126 to 147 atoms): 66 to 589 s each on 16 vCPUs (AMD EPYC, Intel Xeon, Intel Xeon 6975P-C).", "r²SCAN+rVV10 relaxation of a molecule in our DFT code, with the learned potential PET-MAD choosing the steps, 3 runs (11 to 21 atoms): 30 to 46 s each on 8 vCPUs (AMD EPYC, Intel Xeon).", "r²SCAN+rVV10 single point of a molecule in our DFT code, with a search for lower electronic states, 3 runs (11 to 21 atoms): 45 to 54 s each on 8 vCPUs (AMD EPYC, Intel Xeon).", "r²SCAN+rVV10 search for saddles and their ends in our DFT code, with the learned potential PET-MAD choosing the steps, 6 runs (147 atoms): 751 to 7,360 s each on 16 vCPUs (AMD EPYC, Intel Xeon).", "rev-vdW-DF2 single point of a molecule in our DFT code, with a search for lower electronic states, 3 runs (11 to 21 atoms): 20 to 27 s each on 8 vCPUs (AMD EPYC, Intel Xeon).", "RPBE single point of a molecule in our DFT code, with a search for lower electronic states, 3 runs (11 to 21 atoms): 12 to 16 s each on 8 vCPUs (AMD EPYC, Intel Xeon).", "HSE06-D3(BJ) single point of a molecule in our DFT code, with a search for lower electronic states (21 atoms): 11 s on one H200.", "ωB97M-V single point of a molecule in our DFT code, with a search for lower electronic states (21 atoms): 17 s on one H200.", "HSE06-D3(BJ) single point of a molecule in our DFT code, with a search for lower electronic states, 2 runs (11 atoms): 35 to 37 s each on 8 vCPUs (AMD EPYC, Intel Xeon).", "ωB97M-V single point of a molecule in our DFT code, with a search for lower electronic states, 2 runs (11 atoms): 90 to 106 s each on 8 vCPUs (AMD EPYC, Intel Xeon).", "rev-vdW-DF2 single point in our DFT code, with a search for lower electronic states (126 atoms): 65 s on 16 vCPUs (AMD EPYC).", "RPBE single point in our DFT code, with a search for lower electronic states (126 atoms): 51 s on 16 vCPUs (AMD EPYC).", "HSE06-D3(BJ) single point in our DFT code, with a search for lower electronic states (126 atoms): 21 s on one H200.", "ωB97M-V single point in our DFT code, with a search for lower electronic states (126 atoms): 44 s on one H200.", "rev-vdW-DF2 single points on 8 structures in our DFT code, with a search for lower electronic states, 2 runs (147 atoms): 418 to 764 s each on 16 vCPUs (AMD EPYC).", "RPBE single points on 8 structures in our DFT code, with a search for lower electronic states, 2 runs (147 atoms): 423 to 1,272 s each on 16 vCPUs (AMD EPYC, Intel Xeon).", "HSE06-D3(BJ) single points on 8 structures in our DFT code, with a search for lower electronic states (147 atoms): 174 s on one H200.", "ωB97M-V single points on 8 structures in our DFT code, with a search for lower electronic states (147 atoms): 371 s on one H200.", "r²SCAN+rVV10 force constants by finite differences in our DFT code, 18 runs (126 to 147 atoms): 365 to 2,961 s each on 16 vCPUs (AMD EPYC, Intel Xeon).", "r²SCAN+rVV10 force constants by finite differences in our DFT code, 3 runs (11 to 21 atoms): 207 to 307 s each on 8 vCPUs (AMD EPYC, Intel Xeon).", "HSE06-D3(BJ) single points on 8 structures in our DFT code, with a search for lower electronic states (147 atoms): 143 s on one H100.", "ωB97M-V single points on 8 structures in our DFT code, with a search for lower electronic states (147 atoms): 361 s on one H100.", "search for the lowest product with the learned potential PET-MAD and D3(BJ) (147 atoms): 324 s on 16 vCPUs (Intel Xeon)."]}